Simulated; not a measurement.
{"formula": "C7H9NO4S", "space_group": "P-1", "property": "relaxed structure and formation energy", "method": {"name": "r²SCAN+rVV10", "program": "dft", "known_error": "On molecular and organic crystals with hydrogen in our tests, none with a Hubbard U, it put 14 formation energies 0.1 eV per atom below their measured enthalpies, and made volumes 5% too small, on average. Its competing phases and elements may have used any of our builds. Put on one zero, their energies agreed within 0.13 meV per atom in nine of ten, but about one magnetic run in fifty ended in another state."}, "notes": ["The hull is built from a list of measured and predicted phases of these elements, in the same method. Most of those were relaxed by a learned potential and then loosely by DFT, which in a few left the potential's cell as it was.", "The formation energy leaves out zero-point energy, which matters with so much hydrogen, and in our tests those of compounds rich in N–H bonds lay 0.06 to 0.19 eV per atom below their measured enthalpies.", "The cohesive energy is relative to free atoms, and not to free molecules.", "An organic compound can lie far above the hull and still keep, since its bonds change only over high barriers.", "The groups are judged by their atoms' distances, and leave out bonds to metals.", "A label such as C1 counts that element's sites, in the structure's order.", "The formation energy is relative to graphite, H₂ molecules, O₂ molecules, N₂ molecules and orthorhombic S₈.", "Our list of phases has no other structure of this formula, so none was compared.", "In a crystal of molecules, the gap in r²SCAN+rVV10 was typically 35 to 45% narrower than by G₀W₀ in our tests."], "values": {"formation_energy_eV_per_atom": -0.421, "energy_above_hull_meV_per_atom": 204, "cohesive_energy_eV_per_atom": 4.71, "band_gap_eV": 3.84, "gap_is_direct": false, "least_direct_gap_eV": 3.89, "density_g_per_cm3": 1.76, "volume_Å3_per_atom": 8.72, "magnetic_order": "none", "covalent_groups_of_non_metals_per_formula_unit": {"C7H9NO4S": 1}, "dimensions_of_bonding": 0, "is_polar": false, "nearest_neighbours_Å": {"H–N": 1.03, "C–H": 1.08, "C–O": 1.34, "C–C": 1.38, "O–S": 1.45}, "neighbours": {"C1, C4 and C6": "1 H at 1.08 Å and 2 C at 1.38 to 1.40 Å (C–C–C 119 to 121°)", "C2": "1 O at 1.34 Å and 2 C at 1.40 Å", "C3": "2 C at 1.38 and 1.40 Å and 1 N at 1.45 Å", "C5": "2 C at 1.39 Å (120° apart) and 1 S at 1.77 Å", "C7": "3 H at 1.09 Å and 1 O at 1.43 Å", "H1, H4, H6, H7, H8 and H9": "1 C at 1.08 to 1.09 Å", "H2 and H3": "1 N at 1.03 to 1.04 Å, facing 1 O at 1.75 to 1.87 Å (N–H···O 153 to 172°)", "H5": "1 N at 1.05 Å, facing 1 O at 1.70 Å (N–H···O 167°)", "O1": "2 C at 1.34 and 1.43 Å (117° apart)", "O2, O3 and O4": "1 S at 1.45 to 1.47 Å", "N": "3 H (1 at 1.03, 1 at 1.04 and 1 at 1.05 Å) and 1 C at 1.45 Å", "S": "3 O (1 at 1.45 and 2 at 1.47 Å) and 1 C at 1.77 Å"}, "lowest_mixture_of_other_formulas": [{"formula": "H2O", "space_group": "R-3", "share_of_atoms": 0.341, "formation_energy_eV_per_atom": -1.067, "structure_is_from": "the Materials Project"}, {"formula": "C", "share_of_atoms": 0.318}, {"formula": "(NH4)2SO4", "space_group": "Pna2_1", "share_of_atoms": 0.256, "formation_energy_eV_per_atom": -0.92, "structure_is_from": "the Materials Project"}, {"formula": "(NH4)2S5", "space_group": "P2_1/c", "share_of_atoms": 0.085, "formation_energy_eV_per_atom": -0.3, "structure_is_from": "the Materials Project"}], "energy_above_that_mixture_meV_per_atom": 204}, "measured": ["Measured at 295 K: a = 7.321 Å, b = 8.234 Å, c = 8.354 Å, α = 62.05°, β = 65.34° and γ = 74.04° (Gao et al., Acta Crystallographica E, 2005; COD 2205282). The relaxed volume is 4.6% smaller. In the measured cell, the relaxed fractional coordinates put every atom but H within 0.14 Å of its measured place, and every H within 0.28 Å. A measured place of H is often rough, above all where it was found with X-rays, which hardly see H and put it too near the atom that it is bonded to.", "Measured: volume 9.14 Å³/atom (295 K, diffraction)."], "structure": {"cell": {"a": 7.215, "b": 8.008, "c": 8.141, "alpha": 63.2, "beta": 66.61, "gamma": 75.38}, "sites": [["C", "2i", 0.0169, 0.2835, 0.3725], ["C", "2i", 0.0513, 0.6009, 0.1341], ["C", "2i", 0.1269, 0.3425, 0.7423], ["C", "2i", 0.1224, 0.411, 0.1931], ["C", "2i", 0.1597, 0.6577, 0.5064], ["C", "2i", 0.2325, 0.4691, 0.5636], ["C", "2i", 0.3262, 0.6865, 0.8381], ["H", "2i", 0.0744, 0.137, 0.4158], ["H", "2i", 0.1016, 0.0746, 0.7923], ["H", "2i", 0.1837, 0.0843, 0.9526], ["H", "2i", 0.2569, 0.3609, 0.1], ["H", "2i", 0.3471, 0.1195, 0.7295], ["H", "2i", 0.3088, 0.5732, 0.8074], ["H", "2i", 0.3698, 0.4223, 0.4698], ["H", "2i", 0.3636, 0.8111, 0.7038], ["H", "2i", 0.4434, 0.6443, 0.9053], ["O", "2i", 0.1394, 0.7383, 0.9647], ["O", "2i", 0.1481, 0.9595, 0.2023], ["O", "2i", 0.3956, 0.9221, 0.3511], ["O", "2i", 0.4472, 0.7316, 0.1696], ["N", "2i", 0.1945, 0.1437, 0.8061], ["S", "2i", 0.3005, 0.8283, 0.2887]], "relaxed_in": "r²SCAN+rVV10", "before_relaxation": {"source": "a measured one from the Crystallography Open Database", "space_group": "P-1", "cell": {"a": 7.321, "b": 8.234, "c": 8.354, "alpha": 62.05, "beta": 65.34, "gamma": 74.04}, "sites": [["C", "2i", 0.0224, 0.2889, 0.3667], ["C", "2i", 0.054, 0.6018, 0.1294], ["C", "2i", 0.1243, 0.3433, 0.748], ["C", "2i", 0.1265, 0.4157, 0.1873], ["C", "2i", 0.1539, 0.6536, 0.5125], ["C", "2i", 0.2285, 0.4686, 0.5693], ["C", "2i", 0.3295, 0.6943, 0.8326], ["H", "2i", 0.075, 0.163, 0.404], ["H", "2i", 0.13, 0.09, 0.794], ["H", "2i", 0.187, 0.096, 0.931], ["H", "2i", 0.244, 0.373, 0.106], ["H", "2i", 0.321, 0.128, 0.751], ["H", "2i", 0.328, 0.597, 0.802], ["H", "2i", 0.348, 0.426, 0.49], ["H", "2i", 0.353, 0.8, 0.714], ["H", "2i", 0.436, 0.651, 0.883], ["O", "2i", 0.1393, 0.7397, 0.9596], ["O", "2i", 0.1411, 0.9479, 0.2089], ["O", "2i", 0.3885, 0.9119, 0.347], ["O", "2i", 0.438, 0.7234, 0.1779], ["N", "2i", 0.196, 0.1475, 0.8118], ["S", "2i", 0.2929, 0.8203, 0.2926]]}}, "notes_on_the_results": {"notes": ["DFT reaches this structure both by itself and after a learned potential has taken the relaxation's first steps. No distortion of lower symmetry was looked for, except any that an order of spins or orbitals brings, so the crystal may be unstable against one.", "The strongest bonds, judged by their lengths, form separate C₇H₉O₄NS groups, and the shortest contact between those is H–O at 1.70 Å. Between atoms other than H it is O–N at 2.73 Å.", "No moments survive from a start with parallel spins.", "The band gap is indirect, from a point near k = (0.28, 0.55, 0.56) to the zone-boundary point k = (0, 0, 0.5). The least direct gap lies at a point near k = (−0.05, 0.26, 0.46). Here k is in the reciprocal axes of the conventional cell."]}, "run_times": {"relaxation_and_ground_state": ["The learned potential PET-MAD, first guess at the structure, which DFT may not use (44 atoms): 17 s on 4 vCPUs (Intel Xeon).", "r²SCAN+rVV10 single point, 2 runs (44 atoms, 36 k-points, spin-polarised): 21 to 23 s each on 16 vCPUs (Intel Xeon).", "r²SCAN+rVV10 relaxation, 3 runs (44 atoms): from 32 s (3×3×3 k-mesh, 11 steps) to 46 s (36 k-points, 13 steps) on 16 vCPUs (Intel Xeon), summing to 1.9 min.", "r²SCAN+rVV10 single point with band energies, 3 runs (44 atoms, 36 k-points): from 12 s (bands at 15 k-points) to 19 s (bands at 125 k-points) on 16 vCPUs (Intel Xeon), summing to 46 s.", "Together these used 55 vCPU-minutes."]}}